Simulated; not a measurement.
{"formula": "SrNpO3", "space_group": "Imma", "property": "effective masses", "method": {"name": "r²SCAN without spin–orbit coupling or phonons, as the bare bands' conductivity masses, averaged over each edge's carriers at 300 K", "program": "The DFT code and BoltzTraP2 26.3.1"}, "notes": ["A carrier's mass is the harmonic mean over directions.", "The distance to the next band is the least at one k-point, among the states within 0.1 eV of the edge.", "The masses are averaged over magnetic domains.", "The moments are held in their order, which a real crystal may have lost at 300 K. Another order, even of nearly the same energy, can halve or double a heavy mass.", "Values are capped at 50 mₑ. A heavier mass is only rough, and the interpolation's noise can make it far too light.", "In reality an actinide's 5f bands are much changed by spin–orbit coupling and by correlation, which are left out, so the figures for any edge that is made of them are only a rough guide.", "The remaining notes are on the crystal's structure and ground state.", "A partly filled 5f shell has several states in r²SCAN, and a calculation can end in one that is up to 0.1 eV per atom above the lowest, with another gap and another ranking of the magnetic orders.", "The ground state's moments on neptunium are the spins alone, without the orbital moments that spin–orbit coupling brings. The real moments on neptunium, and their order, may be quite different, or they may vanish.", "r²SCAN puts the filled 5f levels of neptunium too high and the empty ones too low, so the real gap may be much wider than r²SCAN's, as it was by 1.5 to 2 eV in our tests of three dioxides.", "With spin–orbit coupling a gap in r²SCAN is usually too narrow, so it needn't be nearer the real one than the gap without.", "r²SCAN can choose the wrong magnetic order, or give one to a crystal that really has none."], "caution": "Some of these results are doubtful; see the notes after them.", "values": {"electron_mass_mₑ": 3.6, "electron_masses_by_direction_mₑ": {"along c": 2.8, "along a": 3.8, "along b": 5.0}, "electron_density_of_states_mass_mₑ": 4.6, "effective_density_of_conduction_states_at_300_K_per_cm3": 2.4e+20, "distance_to_the_next_conduction_band_of_its_spin_eV": 0.0, "hole_mass_mₑ": 5.5, "hole_masses_by_direction_mₑ": {"along a": 3.7, "along c": 3.8, "along b": "over 50"}, "hole_density_of_states_mass_mₑ": 14, "effective_density_of_valence_states_at_300_K_per_cm3": 1.3e+21, "distance_to_the_next_valence_band_of_its_spin_eV": 0.0}, "structure": {"cell": {"a": 6.114, "b": 8.595, "c": 6.102}, "sites": [["Sr", "4e", 0, 0.25, 0.4773], ["Np", "4a", 0, 0, 0], ["O", "4e", 0, 0.25, 0.8858], ["O", "8g", 0.25, 0.0659, 0.25]], "relaxed_in": "r²SCAN", "starting_structure": "a calculated one, made by putting other elements into a structure from the Materials Project or the Crystallography Open Database and relaxing it with the learned potential PET-OMat"}, "ground_state": {"method": "r²SCAN", "program": "dft", "energy_above_hull_meV_per_atom": 20, "magnetic_order": "antiferromagnetic"}, "notes_on_the_results": {"notes": ["Holes: 3.71 mₑ along a, 3.76 along c and 110 along b, with a harmonic mean of 5.51. Their density-of-states mass, with all bands and valleys, is 14.1 mₑ. At the edge's own wavevector, the next band of its spin lies 0.07 eV lower. Among the states within 0.1 eV of the edge, that vertical distance falls to zero.", "The gap of these bands, 1.48 eV, is well under HSE06's, 3.45, so their edges may be other states than the real ones, or have other shapes.", "The magnetic cell is twice as large as the crystal's primitive cell. That folds the bands, so the next band can be the same one, brought from another wavevector.", "The remaining notes are on the crystal's structure and ground state.", "The crystal lies 20 meV per atom above another structure of this formula, one from OQMD in space group Pnma.", "In rougher runs, whose k-points may differ, another magnetic order lies only 0.2 meV per Np above the one that is given, and has a gap in r²SCAN that is about 0.3 eV narrower."], "on_the_method": {"known_error": "We have no test on magnets or on bands as narrow as its electrons' and holes', whose masses depend strongly on the functional, and whose real carriers often hop as small polarons."}}, "run_times": {"this_property": ["r²SCAN single point with band energies, 5 runs (20 atoms, 108 k-points, spin-polarised): from 4.2 min (bands at 260 k-points) to 6.3 min (bands at 320 k-points) on 16 vCPUs (Intel Xeon), summing to 27 min.", "BoltzTraP2, band interpolation and Boltzmann transport (20 atoms, 32 bands, 575 irreducible k-points): 9 s on 4 vCPUs (AMD EPYC).", "Together these used 7.3 vCPU-hours."]}}